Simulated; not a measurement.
{"material": "amorphous Si₆₃B₃₇ oxide", "nominal_atomic_percent": {"B": 13.14, "O": 64.48, "Si": 22.38}, "how_its_cells_were_made": "The learned potential PET-MAD-S 1.6 cooled 6 melts of about 101 atoms (starting temperature 4400 to 4500 K) at 120 K/ps, with its pressure corrected to DFT's, to 45% of their starting temperature, and then to 300 K in a few ps. VASP, in r²SCAN+rVV10 without spin, then relaxed each glass's atoms and volume at 0 K. Springs kept the hot anions from pairing. So fast a quench leaves more disorder than a real glass has, and the composition may really crystallise or unmix.", "caution": "Some of these results are doubtful; see the notes after them.", "cell": "Number 1 of 6. One cell's values scatter about the glass's.", "atoms_in_the_cell": {"B": 14, "O": 67, "Si": 23}, "structure": {"method": "A learned potential's quench, last relaxed in r²SCAN+rVV10 by our DFT code.", "cubic_cell_side_angstrom": 11.508, "positions_angstrom": {"B": [[4.22, 1.7, 8.98], [8.98, 2.72, 3.01], [11.04, 3.14, 7.03], [5.2, 5.02, 8.5], [2.71, 5.61, 9.23], [10.45, 8.46, 2.98], [9.53, 7.34, 1.0], [1.78, 2.99, 1.26], [7.1, 8.42, 8.91], [10.0, 1.28, 5.98], [1.03, 10.78, 2.79], [3.5, 5.78, 0.12], [1.03, 7.21, 3.88], [6.18, 6.52, 3.59]], "O": [[1.73, 10.9, 8.7], [4.0, 1.08, 10.11], [0.92, 10.67, 4.14], [5.8, 2.63, 11.49], [0.04, 9.98, 10.77], [3.84, 5.25, 8.55], [6.82, 9.43, 9.79], [9.63, 3.93, 11.51], [9.68, 7.5, 11.17], [4.33, 5.08, 5.3], [3.98, 0.38, 1.16], [11.22, 4.47, 7.04], [7.21, 4.83, 0.3], [4.19, 9.69, 8.04], [1.94, 8.53, 7.51], [3.42, 4.16, 3.03], [10.42, 11.43, 8.97], [2.54, 9.22, 10.14], [5.39, 9.86, 5.75], [10.0, 8.84, 9.01], [8.22, 1.85, 0.63], [10.75, 1.53, 0.19], [6.32, 0.61, 4.83], [10.19, 0.23, 5.15], [1.42, 7.91, 4.97], [8.93, 10.46, 10.91], [11.46, 7.01, 6.89], [5.88, 5.46, 7.39], [8.16, 2.18, 3.97], [9.17, 6.14, 1.51], [2.73, 6.03, 10.53], [4.64, 9.35, 1.76], [2.74, 2.64, 0.33], [1.84, 0.23, 11.23], [10.36, 6.14, 9.02], [10.15, 2.08, 2.7], [10.72, 2.46, 5.87], [4.44, 2.28, 7.94], [4.2, 11.04, 3.69], [9.04, 2.03, 9.68], [1.71, 6.08, 3.56], [4.61, 5.0, 0.14], [1.17, 1.99, 1.96], [6.54, 0.04, 11.4], [11.37, 9.61, 6.27], [5.52, 2.96, 4.16], [5.93, 4.43, 9.5], [3.07, 6.28, 1.34], [10.14, 9.39, 3.92], [1.5, 5.61, 8.59], [2.15, 10.32, 2.16], [1.43, 4.28, 1.49], [11.13, 2.41, 8.2], [6.32, 6.72, 4.95], [6.33, 1.34, 2.26], [11.46, 11.29, 2.08], [5.76, 5.32, 3.11], [6.52, 8.46, 7.69], [6.4, 7.48, 2.66], [7.13, 9.19, 0.88], [11.5, 7.57, 3.07], [9.16, 1.16, 7.08], [9.71, 8.4, 1.84], [6.58, 9.98, 3.39], [4.43, 7.51, 6.52], [7.93, 7.35, 9.2], [8.57, 3.88, 2.43]], "Si": [[3.73, 10.64, 2.2], [9.92, 1.36, 8.5], [5.89, 4.22, 11.1], [10.18, 10.16, 9.93], [1.48, 10.49, 10.3], [5.62, 10.74, 4.44], [9.51, 7.39, 9.58], [0.79, 8.28, 6.41], [5.24, 6.18, 6.08], [7.35, 10.17, 11.13], [5.13, 8.9, 6.99], [6.59, 1.82, 3.8], [8.64, 4.7, 1.04], [4.75, 4.34, 3.92], [11.21, 1.34, 1.75], [6.18, 8.99, 2.17], [9.44, 2.35, 11.21], [0.03, 5.78, 7.94], [11.0, 10.37, 4.89], [6.67, 1.45, 0.69], [2.39, 5.25, 2.37], [2.66, 9.55, 8.51], [3.15, 1.11, 11.5]]}}, "density": {"method": "The volume that VASP's r²SCAN+rVV10 gave after the learned potential's quench.", "known_error": "It was 4% from the measured density (root mean square) in 45 oxide glasses and dense films.", "g_per_cm3": 2.04}, "thermal_conductivity": {"method": "Calculated by the harmonic theory of Allen and Feldman, in r²SCAN+rVV10 without spin, by our plane-wave PAW DFT code. That relaxed the cell's atoms again at its volume, to 0.003 eV/Å, and found its force constants by perturbation theory, at 500 eV and Γ. They were interpolated to 4×4×4 wavevectors, with the long-ranged forces of the Born charges. A mode's diffusivity sums its couplings to the others by the heat flux, and we gave that sum's delta function a Gaussian's standard deviation of 1.6 meV, which is four spacings of the lower half of the modes. The modes have Bose–Einstein statistics, and the structure is frozen at every temperature. Anharmonicity, the long free paths of sound waves, any electrons' heat and a film's interfaces are left out.", "known_error": "It usually reads low, and it failed its check on films. For about 55 bulk oxide glasses at room temperature, it gave a median 0.8 of the measured value, and 0.65 to 1.1 for eight in ten. About a quarter of those were measured as diffusivities, which we multiplied by our own heat capacities. For 19 oxide and nitride films the median was 0.8 too, but that range was 0.5 to 1.6, and it predicted the changes between one laboratory's films no better than assuming none. In–Zn and In–Ga–Zn oxides read 0.45 to 0.75, and no oxide of Hf or Zr could be checked. Other temperatures are nearly unchecked, and the cold values can be much lower still, as Si₃N₄'s was at 100 K.", "at_300_k_w_per_m_k": 0.752, "along_x_y_and_z_at_300_k_w_per_m_k": [0.659, 0.84, 0.756], "by_temperature_w_per_m_k": {"100 K": 0.385, "150 K": 0.523, "200 K": 0.621, "250 K": 0.695, "300 K": 0.752, "400 K": 0.834, "500 K": 0.889, "600 K": 0.927}}, "dielectric_response": {"method": "Perturbation theory in r²SCAN+rVV10 by our DFT code, on a shifted 2×2×2 mesh, with the ions' part from the harmonic modes at Γ. One soft mode can dominate that part in a cell.", "known_error": "These weren't themselves checked against measurements. In 356 oxide cells both constants were a median 2% above those of a method in VASP, whose static constant erred by about 25% against measured oxides. That one was 1.6 to 1.8 times too high for five of nine films with much La or Zr, and only 0.4 to 0.6 of the four highest measured constants, those of Nb₂O₅, SrTa₂O₆, LaLuO₃ and a bismuth borate.", "electronic_dielectric_constant": 2.1, "static_dielectric_constant": 3.55, "mean_born_charges_e": {"B": 2.21, "O": -1.56, "Si": 3.19}}, "notes_on_the_results": {"caution": ["In this cell, as last relaxed in r²SCAN+rVV10 by our DFT code, boron has only two neighbours within 2 Å at 1 of 14 sites. The learned potential's fast quench often leaves such atoms, which a real glass needn't have. In r²SCAN+rVV10, cells with them typically have a harmonic mode at 1,800 to 2,100 cm⁻¹, which cells without them lack."]}, "run_times": ["r²SCAN+rVV10 relaxation, perturbation theory with a field and Allen–Feldman sums in our DFT code (104 atoms): 416 s on 16 vCPUs (AMD EPYC)."]}